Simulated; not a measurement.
{"formula": "Dy2O3", "space_group": "Ia-3", "property": "relaxed structure and ground state", "method": {"name": "PBEsol", "program": "VASP 6.6.1", "in_general": "The crystal is relaxed with density functional theory in VASP, a plane-wave PAW code, using PBEsol, a GGA functional, with spin. DFT starts from a learned potential's guess (PET-MAD or PET-OMat) where that lies near the starting structure, and from the starting structure too where the guess goes far. A few collinear magnetic orders are tried wherever a moment survives, and the relaxation keeps the starting symmetry unless such an order lowers it. All this is at 0 K, for perfectly ordered crystals, without zero-point energy, spin–orbit coupling, a Hubbard U or long-range dispersion forces. VASP gives the energies, forces and stresses, and our own optimiser moves the atoms and the cell, with the stress corrected for the finite cutoff.", "caveats": ["Holding 4f in the core can leave false steps in formation energy against La and Lu, which keep it in the valence. We haven't measured them in PBEsol. A frozen 4f shell overstates the lanthanides' contraction. In our r²SCAN tests against measured cells, insulators' volumes were typically 2% too large with Pr or Nd and 1 to 2% too small with Dy to Tm, against 0.5% too large with Y, La or Lu.", "Our PAW files hold the 4f electrons of Dy in the core, as those of a trivalent ion, so its 4f moments and levels are left out unless a method treats that shell by name."]}, "notes": ["Dy is calculated as trivalent, with its 4f electrons held in the core, so their moment and levels are left out.", "Holding 4f in the core can leave false steps in formation energy against La and Lu, which keep it in the valence. We haven't measured them in PBEsol. A frozen 4f shell overstates the lanthanides' contraction. In our r²SCAN tests against measured cells, insulators' volumes were typically 2% too large with Pr or Nd and 1 to 2% too small with Dy to Tm, against 0.5% too large with Y, La or Lu."], "values": {"volume_Å3_per_atom": 14.66, "density_g_per_cm3": 8.45, "formation_energy_eV_per_atom": -3.667, "band_gap_eV": 3.93, "least_direct_gap_eV": 3.95, "magnetic_order_without_4f_moments": "none"}, "structure": {"cell": {"a": 10.545}, "sites": [["Dy", "8a", 0, 0, 0], ["Dy", "24d", 0.2827, 0, 0.25], ["O", "48e", 0.0988, 0.1409, 0.6295]], "relaxed_in": "PBEsol", "starting_structure": "a calculated one from the Materials Project", "before_relaxation": {"space_group": "Ia-3", "cell": {"a": 10.665}, "sites": [["Dy", "8a", 0, 0, 0], ["Dy", "24d", 0.2821, 0, 0.25], ["O", "48e", 0.0989, 0.1411, 0.6293]]}}, "notes_on_the_results": {"notes": ["Relaxed Dy₂O₃: space group Ia-3, 40 atoms in the primitive cell, 14.66 Å³ per atom, 8.45 g/cm³", "Neighbours: Dy1 has 6 O at 2.27 Å [DyO₆ octahedron, angles 79 to 101°]. Dy2 has 6 O (2 at 2.24, 2 at 2.25 and 2 at 2.32 Å). O has 4 Dy at 2.24 to 2.32 Å. The shortest Dy–Dy distance is 3.49 Å.", "Formation energy: −3.667 eV per atom, from hcp Dy (space group P6_3/mmc) and O₂ molecules.", "Magnetism: no moments survive from a start with parallel spins. Dy's 4f moment is left out, since its 4f electrons are held in the core.", "Band gap (PBEsol): 3.93 eV, indirect, from a point near k = (0.5, 0, 0) to Γ. At their nearest, the two edges' k-points lie 0.30 Å⁻¹ apart. The least direct gap is 3.95 eV, at Γ. Here k is in the reciprocal axes of the conventional cell."]}, "run_times": {"this_calculation": ["The learned potential PET-OMat, first guess at the structure, which DFT may not use (40 atoms): 10 s on 4 vCPUs (Intel Xeon).", "VASP, PBEsol single point, 2 runs (40 atoms): 2.1 min (2×2×2 k-mesh, spin-polarised, light settings) and 3.5 min (32 k-points) on 32 vCPUs.", "The learned potential PET-OMat, finite-difference Hessian to precondition DFT's relaxation (40 atoms): 8 s on 4 vCPUs (Intel Xeon).", "VASP, PBEsol relaxation (40 atoms, 2×2×2 k-mesh, 3 steps): 4.3 min on 32 vCPUs (AMD EPYC).", "VASP, PBEsol single point with band energies (40 atoms, 3×3×3 k-mesh, bands at 38 k-points): 4.3 min on 32 vCPUs (AMD EPYC).", "Together these used 7.6 vCPU-hours."]}}